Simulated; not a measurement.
{"formula": "CaCu2O3", "space_group": "Pmmn", "property": "surface energy and band edges", "of": {"face": "(0 0 1)", "termination": "Ca, with O at 0.95 Å beneath it as cut"}, "method": {"name": "r²SCAN on a slab, with HSE06 for the band edges that are marked so", "program": "our DFT code", "known_error": "Magnets with a gap are untested, and on ten faces of other crystals ionisation energies were on average 0.8 eV too low in r²SCAN and 0.4 eV off in HSE06, and up to 1.7 and 1.1 too low."}, "notes": ["The slab was started in the crystal's magnetic order, and no other was tried at the face.", "The band edges are the crystal's own, and leave out the face's states in the gap.", "The moments are sizes, for each element's outermost atoms, however deep those lie. Each is within a sphere whose radius is about 0.4 of its atom's shortest bond, so a change in that bond at the face changes the value by that alone.", "The cut isn't flat, but goes round some atoms.", "The cut breaks 9.7 Ca–O (2.38 Å) bonds per nm², for the two new faces together.", "The slab's atoms weren't shaken in DFT, so any distortion that orders the orbitals at the face may have been missed. In our tests with a U on six faces whose ions have a choice of orbitals, shaking lowered two surface energies, by 12 and 23%.", "The slab is bare and stoichiometric. A learned potential (PET-OMat) chose its cut and starting positions, from which r²SCAN relaxed it, with its middle held. A reconstruction may have been missed.", "The remaining notes are on the crystal's structure and ground state.", "r²SCAN can choose the wrong magnetic order, or give one to a crystal that really has none."], "caution": "Some of these results are doubtful; see the notes after them.", "values": {"surface_energy_J_per_m2": 0.9, "ionisation_energy_eV": 1.75, "electron_affinity_eV": 0.59, "ionisation_energy_hse06_eV": 2.56, "electron_affinity_hse06_eV": -0.73, "gap_at_face_eV": 0.69, "empty_surface_states_below_conduction_bottom_eV": 0.47, "tensile_surface_stress_averaged_over_directions_N_per_m": -0.2, "outer_atoms_move_out_from_slab_middle_A": {"Ca": -0.23}, "moment_within_spheres_of_topmost_atoms_μB": {"Cu": 0.48}, "their_moment_within_spheres_in_the_crystal_μB": {"Cu": 0.51}}, "structure": {"origin_choice": 2, "cell": {"a": 4.046, "b": 10.243, "c": 3.524}, "sites": [["Ca", "2a", 0.25, 0.25, 0.1167], ["Cu", "4e", 0.25, 0.5846, 0.3767], ["O", "2b", 0.25, 0.75, 0.1516], ["O", "4e", 0.25, 0.0844, 0.5912]], "relaxed_in": "r²SCAN", "starting_structure": "a calculated one from the Materials Project", "slab": {"atoms": 120, "thickness_A": 17.6, "surface_cell": {"a": 8.09, "b": 10.24, "gamma": 90.0}}}, "ground_state": {"method": "r²SCAN", "program": "our DFT code", "energy_above_hull_meV_per_atom": 36, "magnetic_order": "antiferromagnetic"}, "notes_on_the_results": {"notes": ["The ionisation energy lies outside the usual range, so it may be wrong.", "The lowest of the face's empty states lies only 1.06 eV under the vacuum level, and so may reach well outside the face.", "The remaining notes are on the crystal's structure and ground state.", "An estimate puts this formula's other structure higher. It rests on a stored DFT result in VASP's r²SCAN, shifted by a fit to the scale of our DFT code's r²SCAN. Only the shift depends on a structure that a learned potential relaxed.", "Without a U, the gap in r²SCAN of a compound with moments on an open d shell can be several times too narrow."]}, "run_times": {"this_property": ["The learned potential PET-OMat, first guess at the structure, which DFT may not use (24 atoms): 10 s on 4 vCPUs (AMD EPYC).", "The learned potential PET-OMat, screening and relaxations of candidate slabs, 4 runs: from 58 s (at most 96 atoms, 1 face) to 4.1 min (at most 96 atoms, 10 faces) on 16 vCPUs (Intel Xeon), summing to 10 min.", "Our DFT code, r²SCAN relaxation in a fixed cell, 6 runs (spin-polarised, cell with vacuum): from 4.0 min (72 atoms, 4 k-points, 5 steps) to 1.7 h (120 atoms, 8 k-points, 9 steps) on 16 vCPUs (AMD EPYC), summing to 3.7 h.", "Our DFT code, r²SCAN single point, 12 runs (spin-polarised): from 20 s (24 atoms, 108 k-points) to 29 min (120 atoms, 12 k-points, cell with vacuum) on 16 vCPUs (AMD EPYC), summing to 78 min.", "Our DFT code, r²SCAN single point with band energies, 3 runs (120 atoms, 12 k-points, spin-polarised, cell with vacuum): from 13 min (bands at 14 k-points) to 42 min (bands at 17 k-points) on 16 vCPUs (AMD EPYC), summing to 83 min.", "Our DFT code, r²SCAN single point with band energies (24 atoms, 24 k-points, bands at 1 k-point, spin-polarised): 27 s on 4 vCPUs (AMD EPYC).", "Our DFT code, HSE06 single point with band energies (24 atoms, 24 k-points, bands at 4 k-points, spin-polarised): 8.1 min on 16 vCPUs (Intel Xeon).", "Our DFT code, HSE06 single point, 3 runs (72 atoms, spin-polarised, cell with vacuum): from 83 min (4 k-points) to 2.4 h (6 k-points) on 32 vCPUs (AMD EPYC), summing to 5.2 h.", "Together these used 271 vCPU-hours.", "These runs were for 3 cuts of its faces together."]}}